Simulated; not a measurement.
{"material": "amorphous In₂Ti₂O₇ on 4H-SiC", "family": "amorphous insulators on GaN and silicon carbide", "design": {"channel": "4H-SiC", "host": "Ti", "guest": "In", "share": 0.5, "nitrogen": 0}, "what": "one periodic stack of amorphous In₂Ti₂O₇ and 4H-SiC(0001), with two interfaces", "formula": "In18Ti18C120H24O75Si120", "method": "Quenched from the melt with the learned potential PET-MAD, and partly relaxed in r²SCAN with the channel's inner planes held. The barriers use this stack's line-up, HSE06 edges for the channel, and dielectric-dependent PBE0 edges for the vibrating glass. The channel is two mirrored halves, whose backs are capped with hydrogen and face each other across a gap.", "check_against_measurements": {"summary": "Barriers for holes were compared with 18 photoemission values from three groups, mostly of simple oxides on GaN. A change of insulator within one group's values was 0.63 eV off, against 1.03 eV for predicting no change, but among the metal oxides alone it was hardly better than predicting no change. Barriers for electrons failed the same check (1.6 eV off, no better than no change), and oxynitrides, the interface's own dipole and the other properties are unchecked.", "properties": {"barrier for holes": {"bar": "missed, with an error in a change of 0.63 eV, where 0.5 was allowed and predicting no change gives 1.03", "least_change_taken_as_resolved": "0.65 eV"}}, "failed": {"barrier for electrons": "an error in a change of 1.63 eV, against a bar of 0.50 and 1.60 for predicting no change"}}, "known_limit": "Against 12 measured cases on GaN and SiC, ten of this method's conduction edges were within about 0.8 eV, as often high as low. MgO's was about 3 eV too low, and that of an oxide of Al and Ti 1.5 eV too high. So a change in the barrier for electrons between insulators was no better than predicting none.", "caveats": ["By our own rule, a cell is partly crystallised if its cations' strongest Bragg peak is over half a perfect crystal's. Glassy ones have 0.15 to 0.4 of it, and some lie between.", "The hybrid's gaps of these glasses can miss those of real films by about 2 eV either way. Silica's is 9.9 eV against a measured 8.9 (Afanas'ev and Stesmans, 2000), and MgO's barriers on GaN are 2.3 eV for holes and 0.1 for electrons, against a measured 1.2 and 2.8 (Supardan and colleagues, 2019)."], "quench_ps": 13.8, "partly_crystallised": false, "strongest_bragg_peak_of_the_cations": 0.334, "barriers_ev": {"electrons": -0.801, "holes": 2.068}, "r2scan_gap_at_one_k_point_ev": 1.703, "largest_force_left_ev_angstrom": 0.046, "structure_from_learned_potential": {"lattice_angstrom": [[9.228, 5.328, 0.0], [-9.228, 5.328, 0.0], [0.0, 0.0, 43.752]], "sites_fractional": [["Si", 0.9943, 0.4965, 0.6277], ["Si", 0.1634, 0.8307, 0.628], ["Si", 0.9973, 0.9998, 0.6248], ["Si", 0.1626, 0.3289, 0.627], ["Si", 0.3298, 0.6668, 0.6265], ["Si", 0.3364, 0.1625, 0.6277], ["Si", 0.4976, 0.5032, 0.6274], ["Si", 0.6655, 0.8339, 0.6255], ["Si", 0.5035, 0.998, 0.6247], ["Si", 0.6645, 0.3295, 0.6279], ["Si", 0.8275, 0.6667, 0.6271], ["Si", 0.8326, 0.166, 0.626], ["C", 0.1614, 0.664, 0.6128], ["C", 0.3331, 0.9963, 0.6124], ["C", 0.1689, 0.1652, 0.6127], ["C", 0.3292, 0.4975, 0.6127], ["C", 0.4985, 0.8306, 0.6111], ["C", 0.4994, 0.3341, 0.6138], ["C", 0.6635, 0.6663, 0.6117], ["C", 0.8316, 0.0003, 0.6111], ["C", 0.6676, 0.1677, 0.6112], ["C", 0.8289, 0.4988, 0.6133], ["C", 0.9972, 0.8318, 0.6124], ["C", 0.9989, 0.3327, 0.612], ["Si", 0.1653, 0.6661, 0.5694], ["Si", 0.3329, 0.9991, 0.5692], ["Si", 0.1677, 0.1667, 0.5692], ["Si", 0.3324, 0.4994, 0.5693], ["Si", 0.4996, 0.8327, 0.5685], ["Si", 0.5001, 0.3336, 0.5697], ["Si", 0.666, 0.6664, 0.5689], ["Si", 0.8328, 0.0001, 0.5684], ["Si", 0.6671, 0.1674, 0.5686], ["Si", 0.8323, 0.4996, 0.5696], ["Si", 0.9995, 0.8327, 0.5692], ["Si", 1.0, 0.3336, 0.569], ["C", 0.1667, 0.5, 0.5545], ["C", 0.3333, 0.8333, 0.5545], ["C", 0.1667, 1.0, 0.5545], ["C", 0.3333, 0.3333, 0.5545], ["C", 0.5, 0.6667, 0.5545], ["C", 0.5, 0.1667, 0.5545], ["C", 0.6667, 0.5, 0.5545], ["C", 0.8333, 0.8333, 0.5545], ["C", 0.6667, 1.0, 0.5545], ["C", 0.8333, 0.3333, 0.5545], ["C", 0.0, 0.6667, 0.5545], ["C", 0.0, 0.1667, 0.5545], ["Si", 0.1667, 0.5, 0.5113], ["Si", 0.3333, 0.8333, 0.5113], ["Si", 0.1667, 1.0, 0.5113], ["Si", 0.3333, 0.3333, 0.5113], ["Si", 0.5, 0.6667, 0.5113], ["Si", 0.5, 0.1667, 0.5113], ["Si", 0.6667, 0.5, 0.5113], ["Si", 0.8333, 0.8333, 0.5113], ["Si", 0.6667, 1.0, 0.5113], ["Si", 0.8333, 0.3333, 0.5113], ["Si", 0.0, 0.6667, 0.5113], ["Si", 0.0, 0.1667, 0.5113], ["C", 0.1667, 0.6667, 0.4968], ["C", 0.3333, 0.0, 0.4968], ["C", 0.1667, 0.1667, 0.4968], ["C", 0.3333, 0.5, 0.4968], ["C", 0.5, 0.8333, 0.4968], ["C", 0.5, 0.3333, 0.4968], ["C", 0.6667, 0.6667, 0.4968], ["C", 0.8333, 0.0, 0.4968], ["C", 0.6667, 0.1667, 0.4968], ["C", 0.8333, 0.5, 0.4968], ["C", 0.0, 0.8333, 0.4968], ["C", 0.0, 0.3333, 0.4968], ["Si", 0.1667, 0.6667, 0.4537], ["Si", 0.3333, 0.0, 0.4537], ["Si", 0.1667, 0.1667, 0.4537], ["Si", 0.3333, 0.5, 0.4537], ["Si", 0.5, 0.8333, 0.4537], ["Si", 0.5, 0.3333, 0.4537], ["Si", 0.6667, 0.6667, 0.4537], ["Si", 0.8333, 0.0, 0.4537], ["Si", 0.6667, 0.1667, 0.4537], ["Si", 0.8333, 0.5, 0.4537], ["Si", 0.0, 0.8333, 0.4537], ["Si", 0.0, 0.3333, 0.4537], ["C", 1.0, 0.5, 0.4394], ["C", 0.1667, 0.8333, 0.4394], ["C", 0.0, 0.0, 0.4394], ["C", 0.1667, 0.3333, 0.4394], ["C", 0.3333, 0.6667, 0.4394], ["C", 0.3333, 0.1667, 0.4394], ["C", 0.5, 0.5, 0.4394], ["C", 0.6667, 0.8333, 0.4394], ["C", 0.5, 1.0, 0.4394], ["C", 0.6667, 0.3333, 0.4394], ["C", 0.8333, 0.6667, 0.4394], ["C", 0.8333, 0.1667, 0.4394], ["Si", 1.0, 0.5, 0.3962], ["Si", 0.1667, 0.8333, 0.3962], ["Si", 0.0, 0.0, 0.3962], ["Si", 0.1667, 0.3333, 0.3962], ["Si", 0.3333, 0.6667, 0.3962], ["Si", 0.3333, 0.1667, 0.3962], ["Si", 0.5, 0.5, 0.3962], ["Si", 0.6667, 0.8333, 0.3962], ["Si", 0.5, 1.0, 0.3962], ["Si", 0.6667, 0.3333, 0.3962], ["Si", 0.8333, 0.6667, 0.3962], ["Si", 0.8333, 0.1667, 0.3962], ["C", 0.1667, 0.6667, 0.3817], ["C", 0.3333, 0.0, 0.3817], ["C", 0.1667, 0.1667, 0.3817], ["C", 0.3333, 0.5, 0.3817], ["C", 0.5, 0.8333, 0.3817], ["C", 0.5, 0.3333, 0.3817], ["C", 0.6667, 0.6667, 0.3817], ["C", 0.8333, 0.0, 0.3817], ["C", 0.6667, 0.1667, 0.3817], ["C", 0.8333, 0.5, 0.3817], ["C", 0.0, 0.8333, 0.3817], ["C", 0.0, 0.3333, 0.3817], ["H", 0.1667, 0.6667, 0.3573], ["H", 0.3333, 0.0, 0.3573], ["H", 0.1667, 0.1667, 0.3573], ["H", 0.3333, 0.5, 0.3573], ["H", 0.5, 0.8333, 0.3573], ["H", 0.5, 0.3333, 0.3573], ["H", 0.6667, 0.6667, 0.3573], ["H", 0.8333, 0.0, 0.3573], ["H", 0.6667, 0.1667, 0.3573], ["H", 0.8333, 0.5, 0.3573], ["H", 0.0, 0.8333, 0.3573], ["H", 0.0, 0.3333, 0.3573], ["Si", 0.0022, 0.506, 0.0001], ["Si", 0.1679, 0.8381, 0.9989], ["Si", 0.0011, 0.0043, 0.0012], ["Si", 0.1689, 0.3361, 0.0004], ["Si", 0.3343, 0.6709, 0.9983], ["Si", 0.3342, 0.1691, 0.0001], ["Si", 0.4988, 0.5011, 0.0005], ["Si", 0.6709, 0.8371, 0.9987], ["Si", 0.5011, 0.0026, 0.9983], ["Si", 0.6704, 0.3389, 0.001], ["Si", 0.8369, 0.6691, 0.0012], ["Si", 0.8315, 0.167, 0.9974], ["C", 0.1691, 0.6725, 0.014], ["C", 0.3346, 0.0022, 0.0134], ["C", 0.1687, 0.1695, 0.015], ["C", 0.3343, 0.5043, 0.0143], ["C", 0.5032, 0.8371, 0.0129], ["C", 0.4997, 0.3352, 0.0146], ["C", 0.6677, 0.6684, 0.0136], ["C", 0.834, 0.0029, 0.0141], ["C", 0.6665, 0.168, 0.0136], ["C", 0.8362, 0.5037, 0.0155], ["C", 0.0024, 0.8369, 0.0146], ["C", 0.9997, 0.3353, 0.0126], ["Si", 0.1673, 0.668, 0.0571], ["Si", 0.3337, 0.0001, 0.0571], ["Si", 0.1672, 0.1672, 0.0578], ["Si", 0.3335, 0.501, 0.0574], ["Si", 0.5007, 0.8343, 0.0567], ["Si", 0.4995, 0.3334, 0.0576], ["Si", 0.6666, 0.667, 0.0573], ["Si", 0.833, 0.0006, 0.0572], ["Si", 0.6665, 0.1663, 0.0569], ["Si", 0.834, 0.5006, 0.058], ["Si", 0.0008, 0.8338, 0.0577], ["Si", 0.9995, 0.3334, 0.0567], ["C", 0.1667, 0.5, 0.0718], ["C", 0.3333, 0.8333, 0.0718], ["C", 0.1667, 1.0, 0.0718], ["C", 0.3333, 0.3333, 0.0718], ["C", 0.5, 0.6667, 0.0718], ["C", 0.5, 0.1667, 0.0718], ["C", 0.6667, 0.5, 0.0718], ["C", 0.8333, 0.8333, 0.0718], ["C", 0.6667, 1.0, 0.0718], ["C", 0.8333, 0.3333, 0.0718], ["C", 0.0, 0.6667, 0.0718], ["C", 0.0, 0.1667, 0.0718], ["Si", 0.1667, 0.5, 0.1151], ["Si", 0.3333, 0.8333, 0.1151], ["Si", 0.1667, 1.0, 0.1151], ["Si", 0.3333, 0.3333, 0.1151], ["Si", 0.5, 0.6667, 0.1151], ["Si", 0.5, 0.1667, 0.1151], ["Si", 0.6667, 0.5, 0.1151], ["Si", 0.8333, 0.8333, 0.1151], ["Si", 0.6667, 1.0, 0.1151], ["Si", 0.8333, 0.3333, 0.1151], ["Si", 0.0, 0.6667, 0.1151], ["Si", 0.0, 0.1667, 0.1151], ["C", 0.1667, 0.6667, 0.1295], ["C", 0.3333, 0.0, 0.1295], ["C", 0.1667, 0.1667, 0.1295], ["C", 0.3333, 0.5, 0.1295], ["C", 0.5, 0.8333, 0.1295], ["C", 0.5, 0.3333, 0.1295], ["C", 0.6667, 0.6667, 0.1295], ["C", 0.8333, 0.0, 0.1295], ["C", 0.6667, 0.1667, 0.1295], ["C", 0.8333, 0.5, 0.1295], ["C", 0.0, 0.8333, 0.1295], ["C", 0.0, 0.3333, 0.1295], ["Si", 0.1667, 0.6667, 0.1727], ["Si", 0.3333, 0.0, 0.1727], ["Si", 0.1667, 0.1667, 0.1727], ["Si", 0.3333, 0.5, 0.1727], ["Si", 0.5, 0.8333, 0.1727], ["Si", 0.5, 0.3333, 0.1727], ["Si", 0.6667, 0.6667, 0.1727], ["Si", 0.8333, 0.0, 0.1727], ["Si", 0.6667, 0.1667, 0.1727], ["Si", 0.8333, 0.5, 0.1727], ["Si", 0.0, 0.8333, 0.1727], ["Si", 0.0, 0.3333, 0.1727], ["C", 1.0, 0.5, 0.1869], ["C", 0.1667, 0.8333, 0.1869], ["C", 0.0, 0.0, 0.1869], ["C", 0.1667, 0.3333, 0.1869], ["C", 0.3333, 0.6667, 0.1869], ["C", 0.3333, 0.1667, 0.1869], ["C", 0.5, 0.5, 0.1869], ["C", 0.6667, 0.8333, 0.1869], ["C", 0.5, 1.0, 0.1869], ["C", 0.6667, 0.3333, 0.1869], ["C", 0.8333, 0.6667, 0.1869], ["C", 0.8333, 0.1667, 0.1869], ["Si", 1.0, 0.5, 0.2302], ["Si", 0.1667, 0.8333, 0.2302], ["Si", 0.0, 0.0, 0.2302], ["Si", 0.1667, 0.3333, 0.2302], ["Si", 0.3333, 0.6667, 0.2302], ["Si", 0.3333, 0.1667, 0.2302], ["Si", 0.5, 0.5, 0.2302], ["Si", 0.6667, 0.8333, 0.2302], ["Si", 0.5, 1.0, 0.2302], ["Si", 0.6667, 0.3333, 0.2302], ["Si", 0.8333, 0.6667, 0.2302], ["Si", 0.8333, 0.1667, 0.2302], ["C", 0.1667, 0.6667, 0.2446], ["C", 0.3333, 0.0, 0.2446], ["C", 0.1667, 0.1667, 0.2446], ["C", 0.3333, 0.5, 0.2446], ["C", 0.5, 0.8333, 0.2446], ["C", 0.5, 0.3333, 0.2446], ["C", 0.6667, 0.6667, 0.2446], ["C", 0.8333, 0.0, 0.2446], ["C", 0.6667, 0.1667, 0.2446], ["C", 0.8333, 0.5, 0.2446], ["C", 0.0, 0.8333, 0.2446], ["C", 0.0, 0.3333, 0.2446], ["H", 0.1667, 0.6667, 0.2691], ["H", 0.3333, 0.0, 0.2691], ["H", 0.1667, 0.1667, 0.2691], ["H", 0.3333, 0.5, 0.2691], ["H", 0.5, 0.8333, 0.2691], ["H", 0.5, 0.3333, 0.2691], ["H", 0.6667, 0.6667, 0.2691], ["H", 0.8333, 0.0, 0.2691], ["H", 0.6667, 0.1667, 0.2691], ["H", 0.8333, 0.5, 0.2691], ["H", 0.0, 0.8333, 0.2691], ["H", 0.0, 0.3333, 0.2691], ["Ti", 0.3244, 0.344, 0.9368], ["Ti", 0.8945, 0.8722, 0.8707], ["O", 0.6598, 0.3055, 0.6659], ["O", 0.4631, 0.1934, 0.7267], ["Ti", 0.9698, 0.173, 0.865], ["O", 0.4985, 0.524, 0.6648], ["O", 0.2652, 0.3735, 0.7268], ["O", 0.7673, 0.5148, 0.8264], ["In", 0.2999, 0.5086, 0.8196], ["Ti", 0.9813, 0.1495, 0.6919], ["Ti", 0.1698, 0.7603, 0.8616], ["O", 0.2022, 0.5887, 0.7223], ["O", 0.5856, 0.5163, 0.721], ["In", 0.673, 0.6577, 0.9375], ["In", 0.3065, 0.5109, 0.6906], ["O", 0.1902, 0.3363, 0.9635], ["O", 0.6423, 0.2356, 0.8311], ["O", 0.3776, 0.1903, 0.8428], ["Ti", 0.4911, 0.1305, 0.6899], ["O", 0.4743, 0.5037, 0.8458], ["O", 0.7962, 0.0084, 0.715], ["O", 0.8437, 0.5216, 0.9136], ["O", 0.0272, 0.549, 0.8537], ["O", 0.1447, 0.6714, 0.9084], ["In", 0.5311, 0.6951, 0.8719], ["O", 0.3106, 0.9174, 0.887], ["O", 0.9733, 0.2989, 0.7137], ["O", 0.0045, 0.531, 0.9632], ["O", 0.1677, 0.3044, 0.8471], ["O", 0.4956, 0.0048, 0.9598], ["O", 0.8461, 0.6738, 0.9634], ["O", 0.4541, 0.7237, 0.7992], ["In", 0.7162, 0.0161, 0.926], ["O", 0.839, 0.1663, 0.6635], ["O", 0.4942, 0.4966, 0.9622], ["O", 0.5438, 0.7467, 0.7116], ["O", 0.5296, 0.0052, 0.6616], ["O", 0.8216, 0.7597, 0.7193], ["O", 0.2569, 0.8318, 0.8248], ["In", 0.1478, 0.491, 0.8891], ["O", 0.806, 0.2845, 0.779], ["Ti", 0.9109, 0.0092, 0.7541], ["In", 0.42, 0.3479, 0.7472], ["In", 0.547, 0.2119, 0.9347], ["O", 0.2791, 0.8056, 0.7651], ["O", 0.8224, 0.1582, 0.9606], ["O", 0.0382, 0.1739, 0.7744], ["Ti", 0.7076, 0.1349, 0.8098], ["O", 0.1956, 0.1655, 0.912], ["O", 0.8649, 0.1812, 0.8341], ["O", 0.7462, 0.9641, 0.7818], ["Ti", 0.644, 0.2254, 0.7512], ["O", 0.9794, 0.2915, 0.8943], ["O", 0.7277, 0.8101, 0.8422], ["In", 0.3576, 0.821, 0.9284], ["O", 0.048, 0.0673, 0.7185], ["O", 0.3483, 0.3556, 0.7927], ["O", 0.331, 0.6737, 0.9617], ["In", 0.4876, 0.0801, 0.8623], ["O", 0.9517, 0.8835, 0.7718], ["In", 0.107, 0.386, 0.7523], ["Ti", 0.6527, 0.6654, 0.6947], ["O", 0.9667, 0.476, 0.6648], ["O", 0.3613, 0.1516, 0.6648], ["O", 0.5383, 0.821, 0.9083], ["O", 0.6613, 0.6477, 0.7834], ["O", 0.8021, 0.4262, 0.7254], ["O", 0.9921, 0.0091, 0.6622], ["Ti", 0.1257, 0.9987, 0.9357], ["O", 0.9681, 0.6442, 0.7769], ["O", 0.4339, 0.928, 0.7107], ["O", 0.2267, 0.0201, 0.7863], ["O", 0.0109, 0.0108, 0.9638], ["O", 0.0021, 0.7755, 0.8592], ["Ti", 0.1074, 0.8461, 0.7704], ["O", 0.3219, 0.4639, 0.9067], ["O", 0.3286, 0.6735, 0.6632], ["O", 0.1249, 0.4806, 0.7936], ["In", 0.8252, 0.556, 0.8699], ["O", 0.5496, 0.962, 0.8306], ["Ti", 0.8376, 0.3443, 0.6936], ["O", 0.6798, 0.3572, 0.9647], ["In", 0.547, 0.3785, 0.8169], ["O", 0.3111, 0.6427, 0.8592], ["O", 0.5469, 0.0606, 0.7763], ["O", 0.4827, 0.3395, 0.9112], ["In", 0.1734, 0.1504, 0.811], ["O", 0.3322, 0.1688, 0.9618], ["In", 0.775, 0.5895, 0.7523], ["Ti", 0.6167, 0.9299, 0.6958], ["O", 0.6833, 0.836, 0.961], ["O", 0.616, 0.1244, 0.9017], ["In", 0.3414, 0.3126, 0.8745], ["O", 0.9974, 0.8508, 0.9132], ["O", 0.6721, 0.159, 0.7118], ["O", 0.1627, 0.8486, 0.9601], ["O", 0.1217, 0.8349, 0.7273], ["In", 0.0032, 0.8537, 0.6907], ["Ti", 0.2615, 0.7784, 0.7233], ["Ti", 0.9883, 0.6496, 0.936], ["O", 0.0201, 0.0259, 0.8473], ["In", 0.9379, 0.4827, 0.8081], ["O", 0.6066, 0.3665, 0.7709], ["Ti", 0.6591, 0.79, 0.8018], ["Ti", 0.41, 0.8742, 0.7987], ["O", 0.1546, 0.8306, 0.665], ["O", 0.8151, 0.6774, 0.6643], ["O", 0.714, 0.6789, 0.8916], ["O", 0.8557, 0.0033, 0.8919], ["O", 0.152, 0.3173, 0.6647], ["O", 0.6692, 0.8394, 0.663]]}, "structure_after_r2scan": {"lattice_angstrom": [[9.228, 5.328, 0.0], [-9.228, 5.328, 0.0], [0.0, 0.0, 43.752]], "sites_fractional": [["Si", 0.9949, 0.4959, 0.6274], ["Si", 0.1641, 0.8304, 0.6279], ["Si", 0.9974, 0.9989, 0.6247], ["Si", 0.1628, 0.3281, 0.627], ["Si", 0.33, 0.666, 0.6268], ["Si", 0.3365, 0.1623, 0.6273], ["Si", 0.498, 0.502, 0.627], ["Si", 0.6655, 0.8328, 0.6253], ["Si", 0.503, 0.9972, 0.6246], ["Si", 0.6649, 0.3291, 0.6274], ["Si", 0.8279, 0.6659, 0.6268], ["Si", 0.8329, 0.1652, 0.6257], ["C", 0.1622, 0.6637, 0.613], ["C", 0.3331, 0.9959, 0.6124], ["C", 0.1688, 0.1646, 0.6128], ["C", 0.3295, 0.497, 0.6129], ["C", 0.4983, 0.83, 0.6114], ["C", 0.4998, 0.3336, 0.6136], ["C", 0.6637, 0.6655, 0.6117], ["C", 0.8317, 0.9994, 0.6111], ["C", 0.6675, 0.1667, 0.6114], ["C", 0.8296, 0.4984, 0.6132], ["C", 0.9977, 0.8313, 0.6125], ["C", 0.9992, 0.332, 0.6121], ["Si", 0.1655, 0.666, 0.5695], ["Si", 0.3329, 0.9989, 0.5691], ["Si", 0.1677, 0.1666, 0.5691], ["Si", 0.3323, 0.4993, 0.5693], ["Si", 0.4995, 0.8325, 0.5686], ["Si", 0.5001, 0.3335, 0.5695], ["Si", 0.666, 0.6663, 0.5688], ["Si", 0.8327, 0.9999, 0.5684], ["Si", 0.6672, 0.1671, 0.5686], ["Si", 0.8324, 0.4996, 0.5694], ["Si", 0.9996, 0.8326, 0.5691], ["Si", 0.0001, 0.3334, 0.569], ["C", 0.1667, 0.5, 0.5545], ["C", 0.3333, 0.8333, 0.5545], ["C", 0.1667, 1.0, 0.5545], ["C", 0.3333, 0.3333, 0.5545], ["C", 0.5, 0.6667, 0.5545], ["C", 0.5, 0.1667, 0.5545], ["C", 0.6667, 0.5, 0.5545], ["C", 0.8333, 0.8333, 0.5545], ["C", 0.6667, 1.0, 0.5545], ["C", 0.8333, 0.3333, 0.5545], ["C", 0.0, 0.6667, 0.5545], ["C", 0.0, 0.1667, 0.5545], ["Si", 0.1667, 0.5, 0.5113], ["Si", 0.3333, 0.8333, 0.5113], ["Si", 0.1667, 1.0, 0.5113], ["Si", 0.3333, 0.3333, 0.5113], ["Si", 0.5, 0.6667, 0.5113], ["Si", 0.5, 0.1667, 0.5113], ["Si", 0.6667, 0.5, 0.5113], ["Si", 0.8333, 0.8333, 0.5113], ["Si", 0.6667, 1.0, 0.5113], ["Si", 0.8333, 0.3333, 0.5113], ["Si", 0.0, 0.6667, 0.5113], ["Si", 0.0, 0.1667, 0.5113], ["C", 0.1667, 0.6667, 0.4968], ["C", 0.3333, 0.0, 0.4968], ["C", 0.1667, 0.1667, 0.4968], ["C", 0.3333, 0.5, 0.4968], ["C", 0.5, 0.8333, 0.4968], ["C", 0.5, 0.3333, 0.4968], ["C", 0.6667, 0.6667, 0.4968], ["C", 0.8333, 0.0, 0.4968], ["C", 0.6667, 0.1667, 0.4968], ["C", 0.8333, 0.5, 0.4968], ["C", 0.0, 0.8333, 0.4968], ["C", 0.0, 0.3333, 0.4968], ["Si", 0.1667, 0.6667, 0.4537], ["Si", 0.3333, 0.0, 0.4537], ["Si", 0.1667, 0.1667, 0.4537], ["Si", 0.3333, 0.5, 0.4537], ["Si", 0.5, 0.8333, 0.4537], ["Si", 0.5, 0.3333, 0.4537], ["Si", 0.6667, 0.6667, 0.4537], ["Si", 0.8333, 0.0, 0.4537], ["Si", 0.6667, 0.1667, 0.4537], ["Si", 0.8333, 0.5, 0.4537], ["Si", 0.0, 0.8333, 0.4537], ["Si", 0.0, 0.3333, 0.4537], ["C", 1.0, 0.5, 0.4394], ["C", 0.1667, 0.8333, 0.4394], ["C", 0.0, 0.0, 0.4394], ["C", 0.1667, 0.3333, 0.4394], ["C", 0.3333, 0.6667, 0.4394], ["C", 0.3333, 0.1667, 0.4394], ["C", 0.5, 0.5, 0.4394], ["C", 0.6667, 0.8333, 0.4394], ["C", 0.5, 1.0, 0.4394], ["C", 0.6667, 0.3333, 0.4394], ["C", 0.8333, 0.6667, 0.4394], ["C", 0.8333, 0.1667, 0.4394], ["Si", 1.0, 0.5, 0.3962], ["Si", 0.1667, 0.8333, 0.3962], ["Si", 0.0, 0.0, 0.3962], ["Si", 0.1667, 0.3333, 0.3962], ["Si", 0.3333, 0.6667, 0.3962], ["Si", 0.3333, 0.1667, 0.3962], ["Si", 0.5, 0.5, 0.3962], ["Si", 0.6667, 0.8333, 0.3962], ["Si", 0.5, 1.0, 0.3962], ["Si", 0.6667, 0.3333, 0.3962], ["Si", 0.8333, 0.6667, 0.3962], ["Si", 0.8333, 0.1667, 0.3962], ["C", 0.1667, 0.6667, 0.3817], ["C", 0.3333, 0.0, 0.3817], ["C", 0.1667, 0.1667, 0.3817], ["C", 0.3333, 0.5, 0.3817], ["C", 0.5, 0.8333, 0.3817], ["C", 0.5, 0.3333, 0.3817], ["C", 0.6667, 0.6667, 0.3817], ["C", 0.8333, 0.0, 0.3817], ["C", 0.6667, 0.1667, 0.3817], ["C", 0.8333, 0.5, 0.3817], ["C", 0.0, 0.8333, 0.3817], ["C", 0.0, 0.3333, 0.3817], ["H", 0.1667, 0.6667, 0.3573], ["H", 0.3333, 0.0, 0.3573], ["H", 0.1667, 0.1667, 0.3573], ["H", 0.3333, 0.5, 0.3573], ["H", 0.5, 0.8333, 0.3573], ["H", 0.5, 0.3333, 0.3573], ["H", 0.6667, 0.6667, 0.3573], ["H", 0.8333, 0.0, 0.3573], ["H", 0.6667, 0.1667, 0.3573], ["H", 0.8333, 0.5, 0.3573], ["H", 0.0, 0.8333, 0.3573], ["H", 0.0, 0.3333, 0.3573], ["Si", 0.0021, 0.504, 0.0005], ["Si", 0.1675, 0.8359, 0.9993], ["Si", 0.0006, 0.0024, 0.0013], ["Si", 0.1691, 0.3341, 0.0004], ["Si", 0.3342, 0.6686, 0.9986], ["Si", 0.3337, 0.1668, 0.0004], ["Si", 0.4986, 0.4989, 0.0007], ["Si", 0.6707, 0.835, 0.9989], ["Si", 0.5004, 0.0005, 0.9985], ["Si", 0.67, 0.3373, 0.001], ["Si", 0.8369, 0.6671, 0.0011], ["Si", 0.8309, 0.1651, 0.9975], ["C", 0.1692, 0.6705, 0.0141], ["C", 0.3344, 0.0004, 0.0135], ["C", 0.168, 0.1675, 0.015], ["C", 0.3341, 0.5023, 0.0143], ["C", 0.5029, 0.8352, 0.0129], ["C", 0.4995, 0.3335, 0.0146], ["C", 0.6676, 0.6665, 0.0135], ["C", 0.8338, 0.0014, 0.014], ["C", 0.6662, 0.1666, 0.0136], ["C", 0.8361, 0.5021, 0.0155], ["C", 0.0018, 0.8352, 0.0145], ["C", 0.9998, 0.3335, 0.0125], ["Si", 0.1673, 0.6678, 0.0572], ["Si", 0.3335, 0.9998, 0.0572], ["Si", 0.167, 0.1669, 0.0578], ["Si", 0.3333, 0.5006, 0.0574], ["Si", 0.5007, 0.834, 0.0567], ["Si", 0.4994, 0.333, 0.0576], ["Si", 0.6666, 0.6666, 0.0573], ["Si", 0.833, 0.0004, 0.0572], ["Si", 0.6664, 0.166, 0.057], ["Si", 0.834, 0.5004, 0.058], ["Si", 0.0006, 0.8334, 0.0577], ["Si", 0.9995, 0.3329, 0.0568], ["C", 0.1667, 0.5, 0.0718], ["C", 0.3333, 0.8333, 0.0718], ["C", 0.1667, 1.0, 0.0718], ["C", 0.3333, 0.3333, 0.0718], ["C", 0.5, 0.6667, 0.0718], ["C", 0.5, 0.1667, 0.0718], ["C", 0.6667, 0.5, 0.0718], ["C", 0.8333, 0.8333, 0.0718], ["C", 0.6667, 1.0, 0.0718], ["C", 0.8333, 0.3333, 0.0718], ["C", 0.0, 0.6667, 0.0718], ["C", 0.0, 0.1667, 0.0718], ["Si", 0.1667, 0.5, 0.1151], ["Si", 0.3333, 0.8333, 0.1151], ["Si", 0.1667, 1.0, 0.1151], ["Si", 0.3333, 0.3333, 0.1151], ["Si", 0.5, 0.6667, 0.1151], ["Si", 0.5, 0.1667, 0.1151], ["Si", 0.6667, 0.5, 0.1151], ["Si", 0.8333, 0.8333, 0.1151], ["Si", 0.6667, 1.0, 0.1151], ["Si", 0.8333, 0.3333, 0.1151], ["Si", 0.0, 0.6667, 0.1151], ["Si", 0.0, 0.1667, 0.1151], ["C", 0.1667, 0.6667, 0.1295], ["C", 0.3333, 0.0, 0.1295], ["C", 0.1667, 0.1667, 0.1295], ["C", 0.3333, 0.5, 0.1295], ["C", 0.5, 0.8333, 0.1295], ["C", 0.5, 0.3333, 0.1295], ["C", 0.6667, 0.6667, 0.1295], ["C", 0.8333, 0.0, 0.1295], ["C", 0.6667, 0.1667, 0.1295], ["C", 0.8333, 0.5, 0.1295], ["C", 0.0, 0.8333, 0.1295], ["C", 0.0, 0.3333, 0.1295], ["Si", 0.1667, 0.6667, 0.1727], ["Si", 0.3333, 0.0, 0.1727], ["Si", 0.1667, 0.1667, 0.1727], ["Si", 0.3333, 0.5, 0.1727], ["Si", 0.5, 0.8333, 0.1727], ["Si", 0.5, 0.3333, 0.1727], ["Si", 0.6667, 0.6667, 0.1727], ["Si", 0.8333, 0.0, 0.1727], ["Si", 0.6667, 0.1667, 0.1727], ["Si", 0.8333, 0.5, 0.1727], ["Si", 0.0, 0.8333, 0.1727], ["Si", 0.0, 0.3333, 0.1727], ["C", 1.0, 0.5, 0.1869], ["C", 0.1667, 0.8333, 0.1869], ["C", 0.0, 0.0, 0.1869], ["C", 0.1667, 0.3333, 0.1869], ["C", 0.3333, 0.6667, 0.1869], ["C", 0.3333, 0.1667, 0.1869], ["C", 0.5, 0.5, 0.1869], ["C", 0.6667, 0.8333, 0.1869], ["C", 0.5, 1.0, 0.1869], ["C", 0.6667, 0.3333, 0.1869], ["C", 0.8333, 0.6667, 0.1869], ["C", 0.8333, 0.1667, 0.1869], ["Si", 1.0, 0.5, 0.2302], ["Si", 0.1667, 0.8333, 0.2302], ["Si", 0.0, 0.0, 0.2302], ["Si", 0.1667, 0.3333, 0.2302], ["Si", 0.3333, 0.6667, 0.2302], ["Si", 0.3333, 0.1667, 0.2302], ["Si", 0.5, 0.5, 0.2302], ["Si", 0.6667, 0.8333, 0.2302], ["Si", 0.5, 1.0, 0.2302], ["Si", 0.6667, 0.3333, 0.2302], ["Si", 0.8333, 0.6667, 0.2302], ["Si", 0.8333, 0.1667, 0.2302], ["C", 0.1667, 0.6667, 0.2446], ["C", 0.3333, 0.0, 0.2446], ["C", 0.1667, 0.1667, 0.2446], ["C", 0.3333, 0.5, 0.2446], ["C", 0.5, 0.8333, 0.2446], ["C", 0.5, 0.3333, 0.2446], ["C", 0.6667, 0.6667, 0.2446], ["C", 0.8333, 0.0, 0.2446], ["C", 0.6667, 0.1667, 0.2446], ["C", 0.8333, 0.5, 0.2446], ["C", 0.0, 0.8333, 0.2446], ["C", 0.0, 0.3333, 0.2446], ["H", 0.1667, 0.6667, 0.2691], ["H", 0.3333, 0.0, 0.2691], ["H", 0.1667, 0.1667, 0.2691], ["H", 0.3333, 0.5, 0.2691], ["H", 0.5, 0.8333, 0.2691], ["H", 0.5, 0.3333, 0.2691], ["H", 0.6667, 0.6667, 0.2691], ["H", 0.8333, 0.0, 0.2691], ["H", 0.6667, 0.1667, 0.2691], ["H", 0.8333, 0.5, 0.2691], ["H", 0.0, 0.8333, 0.2691], ["H", 0.0, 0.3333, 0.2691], ["Ti", 0.3267, 0.3373, 0.9376], ["Ti", 0.8999, 0.8611, 0.8711], ["O", 0.6609, 0.3058, 0.6657], ["O", 0.4666, 0.1872, 0.7268], ["Ti", 0.9743, 0.1619, 0.8649], ["O", 0.4996, 0.521, 0.6647], ["O", 0.2709, 0.3733, 0.7275], ["O", 0.7707, 0.505, 0.8268], ["In", 0.304, 0.4981, 0.8197], ["Ti", 0.9817, 0.1461, 0.6911], ["Ti", 0.1773, 0.7487, 0.861], ["O", 0.202, 0.5834, 0.7223], ["O", 0.5892, 0.5115, 0.7207], ["In", 0.6728, 0.6534, 0.9378], ["In", 0.3091, 0.5069, 0.6905], ["O", 0.1914, 0.3321, 0.9633], ["O", 0.6518, 0.2257, 0.8301], ["O", 0.3897, 0.1835, 0.8436], ["Ti", 0.4965, 0.1353, 0.6883], ["O", 0.4777, 0.4936, 0.8461], ["O", 0.7962, 0.0029, 0.715], ["O", 0.8495, 0.5132, 0.9137], ["O", 0.0309, 0.5383, 0.8542], ["O", 0.149, 0.6654, 0.9088], ["In", 0.5362, 0.6869, 0.8716], ["O", 0.3202, 0.9044, 0.8854], ["O", 0.9742, 0.2944, 0.7135], ["O", 0.0056, 0.5273, 0.9634], ["O", 0.1716, 0.2918, 0.8469], ["O", 0.4938, 0.0004, 0.9598], ["O", 0.8473, 0.6703, 0.9632], ["O", 0.4569, 0.7122, 0.7986], ["In", 0.7236, 0.0094, 0.9262], ["O", 0.8391, 0.1651, 0.6636], ["O", 0.4938, 0.4925, 0.9623], ["O", 0.545, 0.74, 0.7116], ["O", 0.5271, 0.0043, 0.6619], ["O", 0.8233, 0.7555, 0.7191], ["O", 0.2602, 0.817, 0.8238], ["In", 0.151, 0.4831, 0.8905], ["O", 0.8116, 0.2761, 0.7784], ["Ti", 0.9139, 0.002, 0.7531], ["In", 0.4246, 0.343, 0.7468], ["In", 0.5554, 0.2067, 0.9348], ["O", 0.283, 0.8008, 0.7641], ["O", 0.8202, 0.1551, 0.9607], ["O", 0.0395, 0.1661, 0.774], ["Ti", 0.7154, 0.1245, 0.8084], ["O", 0.197, 0.1573, 0.912], ["O", 0.8701, 0.1684, 0.8336], ["O", 0.7488, 0.954, 0.7818], ["Ti", 0.6452, 0.217, 0.7506], ["O", 0.9845, 0.2813, 0.8941], ["O", 0.7312, 0.7998, 0.842], ["In", 0.3635, 0.8146, 0.9283], ["O", 0.0496, 0.0648, 0.7182], ["O", 0.3529, 0.3459, 0.7928], ["O", 0.3318, 0.6683, 0.9618], ["In", 0.4983, 0.072, 0.8617], ["O", 0.9575, 0.8779, 0.7705], ["In", 0.1074, 0.3815, 0.7519], ["Ti", 0.6546, 0.66, 0.6941], ["O", 0.9684, 0.4749, 0.6647], ["O", 0.363, 0.1534, 0.6647], ["O", 0.5439, 0.8127, 0.9082], ["O", 0.6677, 0.6387, 0.7833], ["O", 0.8084, 0.4249, 0.7252], ["O", 0.9917, 0.0065, 0.6622], ["Ti", 0.1261, 0.9938, 0.9366], ["O", 0.9721, 0.6382, 0.7777], ["O", 0.4382, 0.9217, 0.7112], ["O", 0.2291, 0.01, 0.7877], ["O", 0.0089, 0.0072, 0.9637], ["O", 0.0076, 0.7654, 0.8596], ["Ti", 0.1116, 0.8378, 0.7706], ["O", 0.3248, 0.4543, 0.9064], ["O", 0.3299, 0.6715, 0.6637], ["O", 0.1274, 0.47, 0.7941], ["In", 0.8314, 0.5475, 0.87], ["O", 0.5538, 0.9518, 0.8295], ["Ti", 0.841, 0.342, 0.6929], ["O", 0.68, 0.356, 0.9647], ["In", 0.5517, 0.3687, 0.8167], ["O", 0.3132, 0.6326, 0.8594], ["O", 0.5519, 0.0519, 0.7754], ["O", 0.4858, 0.3313, 0.9119], ["In", 0.1721, 0.1422, 0.81], ["O", 0.33, 0.1644, 0.962], ["In", 0.7817, 0.5849, 0.7514], ["Ti", 0.6152, 0.9232, 0.6959], ["O", 0.6845, 0.8326, 0.9611], ["O", 0.6223, 0.1162, 0.9018], ["In", 0.3457, 0.3019, 0.8747], ["O", 0.0014, 0.8448, 0.9133], ["O", 0.6749, 0.1577, 0.7112], ["O", 0.1616, 0.8448, 0.9605], ["O", 0.1228, 0.8295, 0.7273], ["In", 0.0049, 0.8511, 0.6905], ["Ti", 0.2628, 0.7738, 0.7219], ["Ti", 0.9907, 0.6453, 0.9363], ["O", 0.0231, 0.0145, 0.8474], ["In", 0.9404, 0.4732, 0.8082], ["O", 0.6111, 0.3589, 0.7707], ["Ti", 0.6627, 0.7799, 0.8017], ["Ti", 0.4139, 0.8633, 0.7976], ["O", 0.1575, 0.8309, 0.6652], ["O", 0.8159, 0.6754, 0.6642], ["O", 0.7186, 0.6721, 0.892], ["O", 0.86, 0.9939, 0.8918], ["O", 0.1519, 0.3144, 0.665], ["O", 0.6693, 0.8373, 0.663]]}, "definitions": "The barrier for holes is the channel's valence edge less the insulator's, and that for electrons is the insulator's conduction edge less the channel's. By our own rule, the glass's valence edge passes over one filled level for every 20 anions, which in oxides usually puts it 0.2 to 0.7 eV under the highest, and with nitrogen can put it further. Its conduction edge passes over up to as many empty levels that are spread over fewer than ten atoms.", "run_times": ["r²SCAN and HSE06 on the channel's crystal (8 atoms): 8 s on 16 vCPUs (Intel Xeon).", "melt, quench and vibrations of the glass with PET-MAD, 6 runs (110 atoms): 2,303 to 4,123 s each on 4 vCPUs (AMD EPYC).", "r²SCAN relaxation of the glass in the DFT code, 6 runs (110 atoms): 194 to 642 s each on 16 vCPUs (AMD EPYC).", "levels of the glass in the DFT code, once with HSE06 and twice with dielectric-dependent PBE0, 6 runs (110 atoms): 297 to 494 s each on 16 vCPUs (AMD EPYC).", "melt and quench of the insulator on the channel with PET-MAD, 10 runs (279 atoms): 996 to 2,407 s each on 16 vCPUs (AMD EPYC, Intel Xeon).", "r²SCAN relaxation of the stack in the DFT code, 10 runs (375 atoms): 235 to 937 s each on 16 vCPUs (Intel Xeon)."]}